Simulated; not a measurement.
{"formula": "SrLaCuAlO5", "space_group": "Pbcm", "property": "magnetic ordering temperature, exchange couplings and magnons", "method": {"name": "r²SCAN linear response, with a classical Monte Carlo", "program": "The DFT code and UppASD 6.0.2", "known_error": "On insulators it came within a fifth of the measured ordering temperature for 10 of 16 in our first test, but within a quarter for only 3 of 11 in a second, where it gave 0.5 to 5 times the measured one."}, "notes": ["The spins are turned slightly, with all the electrons free to relax, and the energy is mapped on E = −Σ J e·e over pairs of unit vectors, so a positive J favours parallel spins.", "The response is on a k-mesh of 72 points, with 372 empty bands and a smearing of 0.05 eV.", "The response leaves out the U with which the crystal was relaxed.", "The Curie–Weiss temperature is much rougher than an ordering temperature, and can have the wrong sign where couplings compete.", "A coupling's neighbours are the number of such pairs that an atom of its first site has, on average.", "With the same couplings, quantum spins S would have mean-field and Curie–Weiss temperatures (S + 1)/S times as large as these classical ones.", "On Cu, r²SCAN's magnons are probably too high, as Sr₂CuO₂Cl₂'s are by over half.", "The remaining notes are on the crystal's structure and ground state.", "In our tests on ten oxides and oxychlorides of divalent Cu, the gap in r²SCAN with a U missed measured ones by 0.4 eV on average, and was from 1.0 too narrow to 0.4 too wide.", "r²SCAN+U can choose the wrong magnetic order, or give one to a crystal that really has none."], "caution": "Some of these results are doubtful; see the notes after them.", "values": {"neel_temperature_K": 217, "mean_field_temperature_K": 438, "curie_weiss_temperature_K": -283, "model_keeps_the_order": true, "magnon_bandwidth_meV": 504, "fastest_magnon_speed_km_per_s": 160, "mean_spins_with_what_they_induce_μB": {"Cu": 0.62}, "chief_couplings": [{"pair": "Cu–Cu", "distance_Å": 3.86, "neighbours": 2, "spins": "opposed", "J_meV": -24.3}, {"pair": "Cu–Cu", "distance_Å": 3.92, "neighbours": 2, "spins": "opposed", "J_meV": -17.2}, {"pair": "Cu–Cu", "distance_Å": 5.45, "neighbours": 2, "spins": "parallel", "J_meV": 7.6}, {"pair": "Cu–Cu", "distance_Å": 5.54, "neighbours": 2, "spins": "parallel", "J_meV": 8.5}, {"pair": "Cu–Cu", "distance_Å": 7.77, "neighbours": 4, "spins": "parallel", "J_meV": -3.6}, {"pair": "Cu–Cu", "distance_Å": 8.71, "neighbours": 2, "spins": "opposed", "J_meV": -1.8}]}, "structure": {"cell": {"a": 7.928, "b": 11.064, "c": 5.446}, "sites": [["Sr", "4d", 0.2591, 0.0959, 0.25], ["La", "4d", 0.1912, 0.6342, 0.25], ["Cu", "4d", 0.0233, 0.3737, 0.25], ["Al", "4d", 0.4942, 0.3412, 0.25], ["O", "4a", 0, 0, 0], ["O", "4c", 0.0303, 0.25, 0], ["O", "4c", 0.4366, 0.25, 0], ["O", "4d", 0.285, 0.8558, 0.25], ["O", "4d", 0.3769, 0.4737, 0.25]], "relaxed_in": "r²SCAN+U (U = 3 eV on Cu)", "starting_structure": "a calculated one from the Materials Project"}, "ground_state": {"method": "r²SCAN+U", "program": "dft", "energy_above_hull_meV_per_atom": 32, "magnetic_order": "antiferromagnetic"}, "notes_on_the_results": {"notes": ["In this calculation it is an insulator.", "All of one atom's couplings add up to: Cu +113 meV. In such a sum each counts as positive where it favours this order. The model fades them out between 7 and 14 Å, and each sum is of the faded ones, though the chief couplings are given whole. In the model, parallel spins lie 93 meV per spin above this order, with the structure held.", "This order isn't quite stable in the model, but cooling it in UppASD finds nothing that is lower by a thousandth of its energy.", "In one direction its order has next to no stiffness, since its layers or chains are hardly coupled or since couplings cancel, and a lone layer or chain of such spins never quite orders. So the Monte Carlo's figure is only an estimate: the temperature at which the order spreads across the finite sample that was simulated, or across one of its layers. Whether and where the real crystal orders would depend on its anisotropy and on quantum fluctuations, which are left out.", "The magnons are from linear spin-wave theory without anisotropy. The long waves' speed in the slowest direction couldn't be settled."]}, "run_times": {"this_property": ["r²SCAN single point (36 atoms, 36 k-points, spin-polarised, light settings): 26 s on 16 vCPUs (AMD EPYC).", "r²SCAN single point with exchange couplings (36 atoms, 72 k-points, spin-polarised): 16 min on 16 vCPUs (AMD EPYC).", "UppASD, classical Heisenberg Monte Carlo temperature scan with the model's ground state and spin waves (4 spins and 184 couplings per cell, supercells of some thousands of spins): 39 s on 16 vCPUs (AMD EPYC).", "Together these used 4.7 vCPU-hours."]}}